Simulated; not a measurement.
{"formula": "Mo2S3", "space_group": "P2_1/m", "property": "relaxed structure and ground state", "method": {"name": "r²SCAN+D3", "program": "dft", "in_general": "The crystal is relaxed with density functional theory in a plane-wave PAW code, using r²SCAN+D3, with spin. That is r²SCAN, a meta-GGA functional, with the D3(BJ) correction for dispersion forces. DFT starts from a learned potential's guess (PET-MAD or PET-OMat) where that lies near the starting structure, and from the starting structure too where the guess goes far. A few collinear magnetic orders are tried wherever a moment survives, and the relaxation keeps the starting symmetry unless such an order lowers it. All this is at 0 K, for perfectly ordered crystals, without zero-point energy, spin–orbit coupling or a Hubbard U. D3 adds an attraction between pairs of atoms, whose strength goes by their elements and their numbers of neighbours. It is used with Becke–Johnson damping and without its three-body term. D4 has one, but its pair terms differ too, since they depend on charges and have other fitted numbers. In the binding between layers, chains or molecules, that difference outweighed the triples in about half of 38 crystals that we compared. For some elements the pairs' strength can change abruptly with the number of neighbours, which put steps of up to 75 meV per atom in the energies of their measured crystals as we scaled the cells. Such steps turned up with Cr, Mn, Fe, Co, Ni, Ge, Mo, Tc, Ru, Pd, In, Sn, W, Re, Tl and Pb, though seldom with some of them.", "caveats": ["The ground state's runs didn't search the filling of the open d or f shell, so a state of lower energy, perhaps with a gap, may have been missed."]}, "notes": ["The dispersion term of r²SCAN+D3 can change abruptly with an atom's number of neighbours. As we scaled measured crystals' cells, this put steps of up to 13 meV per atom in the energies of some with Mo. We didn't check this crystal or its elements' references for such a step. One could make its cell and energy wrong."], "values": {"volume_Å3_per_atom": 16.36, "density_g_per_cm3": 5.85, "formation_energy_eV_per_atom": -0.844, "band_gap_eV": 0.0, "magnetic_order": "ferromagnetic", "net_spin_moment_μB_per_formula_unit": 0.17, "largest_atomic_spin_moment_μB": 0.1}, "structure": {"cell": {"a": 6.09, "b": 3.19, "c": 8.627, "beta": 102.48}, "sites": [["Mo", "2e", 0.1077, 0.25, 0.1238], ["Mo", "2e", 0.3138, 0.25, 0.5114], ["S", "2e", 0.5049, 0.25, 0.3028], ["S", "2e", 0.7247, 0.25, 0.0153], ["S", "2e", 0.9721, 0.25, 0.6581]], "relaxed_in": "r²SCAN+D3", "starting_structure": "a measured one from the Crystallography Open Database", "before_relaxation": {"space_group": "P2_1/m", "cell": {"a": 6.092, "b": 3.208, "c": 8.634, "beta": 102.43}, "sites": [["Mo", "2e", 0.108, 0.25, 0.132], ["Mo", "2e", 0.31, 0.25, 0.509], ["S", "2e", 0.505, 0.25, 0.303], ["S", "2e", 0.729, 0.25, 0.016], ["S", "2e", 0.963, 0.25, 0.661]]}}, "measured": ["Measured at an unlisted temperature: a = 6.092 Å, b = 3.208 Å, c = 8.634 Å and β = 102.43° (Journal of Solid State Chemistry 2, 188, 1970; COD 1527605). The relaxed volume is 0.7% smaller. In the measured cell, the relaxed fractional coordinates put every atom within 0.07 Å of its measured place. One Mo atom's 2 nearest Mo in the measured crystal lie at a mean of 2.87 Å, and in the relaxed one the same atoms lie at a mean of 2.76 Å. Either the calculation or the measurement may be at fault, since published coordinates are often much less sure than the cell."], "notes_on_the_results": {"notes": ["Relaxed Mo₂S₃: space group P2_1/m, 10 atoms in the primitive cell, 16.36 Å³ per atom, 5.85 g/cm³", "Neighbours: Mo1 has 6 S at 2.32 to 2.59 Å and 4 Mo (2 at 2.76 and 2 at 3.19 Å) [MoS₆ octahedron, uneven bonds, angles 76 to 108°]. Mo2 has 6 S at 2.34 to 2.66 Å and 4 Mo (2 at 2.81 and 2 at 3.19 Å) [MoS₆ octahedron, uneven bonds, angles 77 to 107°]. S1 has 4 Mo (1 at 2.34, 2 at 2.36 and 1 at 2.57 Å). S2 has 3 Mo (1 at 2.32 and 2 at 2.36 Å). S3 has 5 Mo (2 at 2.57, 2 at 2.59 and 1 at 2.66 Å).", "Formation energy: −0.844 eV per atom, from bcc Mo (space group Im-3m) and orthorhombic S₈ (space group Fddd).", "Magnetism: undecided, since the lowest states are too close to rank with confidence. The results here are for one of them, which is ferromagnetic, with a net moment of 0.17 μB per formula unit (μ₀M = 0.024 T). The moments within atomic spheres, whose radii are about 0.4 of each atom's shortest bond and so grow with it, are Mo1 0.10 μB. DFT often gives a metal weak moments that the real one lacks, so these may not be real.", "This is the lowest state found from seven collinear starts. On the structure relaxed from parallel spins, rougher runs with fewer k-points give the states these energies in meV per magnetic atom: parallel, 0; no moments, +1.8. With each relaxed and with the full k-points, the best other state lies 2.9 meV per magnetic atom higher. The atoms that count as magnetic here are half of the Mo.", "Band gap (r²SCAN+D3): none, so it is a metal. The density of states at the Fermi level, averaged over about 0.1 eV, is 0.34 per eV per atom. Its spin polarisation is 30%, in favour of the majority spin."]}, "run_times": {"this_calculation": ["r²SCAN+D3 single point, 2 runs (10 atoms): 6 s (192 k-points, light settings) and 15 s (60 k-points, spin-polarised) on 4 vCPUs (AMD EPYC).", "r²SCAN+D3 single point, 12 runs: from 4 s (10 atoms, 192 k-points, spin-polarised, light settings) to 21 s (20 atoms, 96 k-points, spin-polarised, light settings) on 16 vCPUs, summing to 98 s.", "r²SCAN+D3 relaxation, 3 runs (10 atoms): from 12 s (240 k-points, spin-polarised, 7 steps) to 14 s (528 k-points, 7 steps) on 16 vCPUs (AMD EPYC), summing to 39 s.", "r²SCAN+D3 single point with band energies (10 atoms, 528 k-points, bands at 362 k-points, spin-polarised): 20 s on 16 vCPUs (AMD EPYC).", "s-dftd3, D3 dispersion energies at several volumes (10 atoms): 1 s on 4 vCPUs (Intel Xeon).", "Together these used 43 vCPU-minutes."]}}